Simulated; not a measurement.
{"formula": "KHf2(AsO4)3", "space_group": "R-3c", "property": "band gap under pressure", "method": {"name": "r²SCAN, from cells of slightly less and more volume with the shape and atoms relaxed, at 0 K", "program": "dft", "known_error": "In our tests of r²SCAN on nine mostly stiff crystals without moments, the gap's dE/d ln V was on average 1.0 eV from the measured one and its dE/dP 7 meV per GPa, though a soft crystal's error per GPa can be many times that."}, "notes": ["The slopes leave out spin–orbit coupling, which can change them.", "The remaining notes are on the crystal's structure and ground state.", "The gap in r²SCAN is typically 20 to 30% too narrow, by our tests."], "caution": "Some of these results are doubtful; see the notes after them.", "structure": {"cell": {"a": 9.08, "c": 24.404}, "sites": [["K", "6b", 0, 0, 0], ["Hf", "12c", 0, 0, 0.1473], ["As", "18e", 0.2846, 0, 0.25], ["O", "36f", 0.0282, 0.1906, 0.9058], ["O", "36f", 0.0438, 0.2048, 0.1945]], "relaxed_in": "r²SCAN", "starting_structure": "a calculated one from the Materials Cloud three-dimensional crystals database, as copied in the data set Massive Atomic Diversity"}, "values": {"gap_slope_with_pressure_meV_per_GPa": null, "gap_slope_with_log_volume_eV": null, "least_direct_gap_slope_with_log_volume_eV": null, "hydrostatic_bulk_modulus_GPa": 110}, "ground_state": {"method": "r²SCAN", "program": "dft", "energy_above_hull_meV_per_atom": 0, "band_gap_eV": 5.06, "band_gap_with_spin_orbit_eV": 5.07, "magnetic_order": "none"}, "notes_on_the_results": {"notes": ["With 2% less and more volume (steps of 0.02 in ln V), and the shape and atoms relaxed, the pressure changes by +2.27 and −2.11 GPa, which is a bulk modulus of 110 GPa. Each 1% of volume changes a by 0.30% and c by 0.39%.", "The r²SCAN gap changes by +79 meV when squeezed and by −89 meV when stretched. Those make no single slope. The squeezed side alone gives a dE/d ln V of −3.94 eV and the stretched side −4.45, and neither counts as a result.", "The least direct gap changes by +79 meV when squeezed and by −89 meV when stretched. Those make no single slope. The squeezed side alone gives a dE/d ln V of −3.94 eV and the stretched side −4.45, and neither counts as a result."]}, "run_times": {"this_property": ["r²SCAN relaxation in a fixed cell, 5 runs (36 atoms, 4×4×4 k-mesh): from 27 s (4 steps) to 41 s (6 steps) on 16 vCPUs (AMD EPYC), summing to 2.8 min.", "r²SCAN single point with band energies, 3 runs (36 atoms, 16 k-points, bands at 24 k-points): 10 to 15 s each on 16 vCPUs (AMD EPYC), summing to 39 s.", "Together these used 55 vCPU-minutes."]}}